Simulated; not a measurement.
{"formula": "PrMn7O12", "space_group": "R-3", "property": "orbital make-up of the electronic states", "method": {"name": "r²SCAN+U (U = 1.7 eV on Mn), with Löwdin's projections of the states", "program": "our DFT code", "known_error": "In our tests on eleven compounds of Cr to Ni, VASP's U, which acts on other orbitals than our DFT code's, gave the d states 1 to 9 points more of the valence edge, in one made the lowest empty state another band's, and moved the d states' centre up by up to 0.4 eV and the anion's p down by up to 0.6 in the five where those were compared, while another choice of orbitals often changes a share by 10 to 60% of itself."}, "notes": ["Our DFT code projects the states on free atoms' orbitals, made orthogonal by Löwdin's method, and our own script averages over energy, so counts and shares are approximate.", "A shell's centre is the mean energy of the middle 80% of its filled states, over all its element's atoms, and its marks are the means around their 10% and 90% points. Its count includes its share of the bonds, so a formally empty shell has one too.", "What a shell has below the lowest energy that is counted, as in the 2s bands of N, O and F, is left out, so its count can be short.", "Energies are from the Fermi level, and states are counted down to −12 eV. A shell may have gaps between its marks, so its centre is a mean and needn't be a level. Weight in a distant band can pull a mark far out, and the centre too.", "The U lowers the filled states of the shell that it acts on and raises the empty ones, so these figures depend on its size.", "Densities of states are of both spins, and are converged to about 5%, except beside narrow peaks and in dips. Those at the Fermi level are averaged over about 0.1 eV, so beside a steep edge they take in its tail.", "The rest of the states lies in shells that aren't named, such as most elements' outer s, or in no orbital, as between the atoms. Most metals' empty p shells aren't projected on, so their neighbours' counts and shares take in part of that weight.", "The d shell of Pr is wide enough to take in part of the neighbours' states, so its weight in the filled states and at the Fermi level can be too high.", "The remaining notes are on the crystal's structure and ground state.", "Pr is calculated as trivalent, with its 4f electrons held in the core, so their moment and levels are left out. Its PAW file is pslibrary's, regenerated with an added f projector that was set by agreement with VASP.", "r²SCAN+U can choose the wrong magnetic order, or give one to a crystal that really has none."], "caution": "The crystal's structure or ground state is in some doubt; see the notes after the results.", "values": {"filled_shells": {"Pr 5d": {"electrons_per_atom": 1.2, "centre_eV": -4.73, "lower_mark_eV": -7.0, "upper_mark_eV": -2.5}, "Mn 3d": {"electrons_per_atom": 4.9, "centre_eV": -4.69, "lower_mark_eV": -6.9, "upper_mark_eV": -2.0}, "O 2p": {"electrons_per_atom": 5.1, "centre_eV": -4.51, "lower_mark_eV": -6.8, "upper_mark_eV": -2.3}}, "states_at_the_fermi_level_per_eV_per_atom": 0.11, "mean_states_per_eV_per_atom_in_ranges_from_the_fermi_level": {"−1.5 to 0 eV": 0.13, "−0.3 to 0 eV": 0.13, "0 to 0.3 eV": 0.1, "0 to 1.5 eV": 0.2}, "shares_at_the_fermi_level_percent": {"Mn 3d": 52, "O 2p": 40, "the rest": 8}, "states_at_the_fermi_level_per_eV_per_atom_of_its_element": {"Pr 5d": 0.01, "Mn 3d": 0.16, "O 2p": 0.07}}, "structure": {"cell": {"a": 10.593, "c": 6.457}, "sites": [["Pr", "3a", 0, 0, 0], ["Mn", "3b", 0, 0, 0.5], ["Mn", "9d", 0.5, 0, 0.5], ["Mn", "9e", 0.5, 0, 0], ["O", "18f", 0.0105, 0.1558, 0.6751], ["O", "18f", 0.0468, 0.2661, 0.0854]], "relaxed_in": "r²SCAN+U (U = 1.7 eV on Mn)", "starting_structure": "a calculated one from the Materials Project"}, "ground_state": {"method": "r²SCAN+U", "program": "our DFT code", "energy_above_hull_meV_per_atom": 12, "magnetic_order_without_4f_moments": "ferromagnetic", "kind_of_order_is_decided_in_this_method": false}, "notes_on_the_results": {"notes": ["Within 1.5 eV of the Fermi level the density of states, per eV and atom and averaged over about 0.1 eV, is highest (0.32) at +1.15 eV. Unaveraged, it is under 0.002, as in a gap or a very light band, from about −1.73 to −1.38 eV.", "The remaining notes are on the crystal's structure and ground state.", "The Mn ions lie on a symmetry axis and, by a rough count from the net moment, may have their d level partly filled, and no run started from a Jahn–Teller distortion that alternates from ion to ion. So r²SCAN+U could have missed a gap that needs such a distortion, or an order of the orbitals or charges.", "The electrons with a U may settle in several states, and this is the lowest that a search found in this cell.", "The crystal comes out as a metal with its U, which suits insulators: a U favours moments, and an order of charges or orbitals that would open a gap can be missed."]}, "run_times": {"this_property": ["Our DFT code, r²SCAN+U single point with density of states (20 atoms, 7×7×7 k-mesh, 13×13×13 k-mesh for the density of states, spin-polarised): 2.3 min on 16 vCPUs (AMD EPYC)."]}}